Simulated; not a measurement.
{"formula": "Cs2Ac2NpS6", "space_group": "C2/m", "property": "effective masses", "method": {"name": "r²SCAN+rVV10 without spin–orbit coupling or phonons, as the bare bands' conductivity masses, averaged over each edge's carriers at 300 K", "program": "The DFT code and BoltzTraP2 26.3.1"}, "notes": ["A carrier's mass is the harmonic mean over directions.", "The distance to the next band is the least at one k-point, among the states within 0.1 eV of the edge.", "A density-of-states mass is that of one band with both spins which would hold as many carriers.", "The moments are held in their order, which a real crystal may have lost at 300 K. Another order, even of nearly the same energy, can halve or double a heavy mass.", "Values are capped at 50 mₑ. A heavier mass is only rough, and the interpolation's noise can make it far too light.", "In reality an actinide's 5f bands are much changed by spin–orbit coupling and by correlation, which are left out, so the figures for any edge that is made of them are only a rough guide.", "Coordinates of k are in the reciprocal axes of the conventional cell.", "The remaining notes are on the crystal's structure and ground state.", "A partly filled 5f shell has several states in r²SCAN, and a calculation can end in one that is up to 0.1 eV per atom above the lowest, with another gap and another ranking of the magnetic orders.", "The ground state's moments on neptunium are the spins alone, without the orbital moments that spin–orbit coupling brings. The real moments on neptunium, and their order, may be quite different, or they may vanish.", "r²SCAN puts the filled 5f levels of neptunium too high and the empty ones too low, so the real gap may be much wider than r²SCAN's.", "With spin–orbit coupling a gap in r²SCAN+rVV10 is usually too narrow, so it needn't be nearer the real one than the gap without.", "r²SCAN+rVV10 can choose the wrong magnetic order, or give one to a crystal that really has none."], "caution": "Some of these results are doubtful; see the notes after them.", "values": {"electron_mass_mₑ": 8.6, "electron_masses_by_direction_mₑ": {"along b": 5.2, "at 3° from a": 7.3, "at 3° from the normal to the ab plane": "over 50"}, "electron_density_of_states_mass_mₑ": 8.0, "effective_density_of_conduction_states_at_300_K_per_cm3": 5.7e+20, "conduction_bottom_at": "zone-boundary point k = (0.5, 0.5, −0.5)", "distance_to_the_next_conduction_band_of_its_spin_eV": 0.0, "distance_to_the_conduction_bottom_of_the_other_spin_eV": 0.62, "hole_mass_mₑ": 5.8, "hole_masses_by_direction_mₑ": {"along b": 3.4, "at 3° from a": 5.2, "at 3° from the normal to the ab plane": 37}, "hole_density_of_states_mass_mₑ": 6.6, "effective_density_of_valence_states_at_300_K_per_cm3": 4.2e+20, "valence_top_at": "zone-boundary point k = (0, 1, 0.5)", "distance_to_the_next_valence_band_of_its_spin_eV": 0.0, "distance_to_the_valence_top_of_the_other_spin_eV": 0.63}, "structure": {"cell": {"a": 7.505, "b": 12.835, "c": 8.5, "beta": 107.27}, "sites": [["Cs", "4g", 0, 0.1712, 0], ["Ac", "4h", 0, 0.3346, 0.5], ["Np", "2c", 0, 0, 0.5], ["S", "4i", 0.2402, 0, 0.3159], ["S", "8j", 0.2151, 0.1551, 0.6832]], "relaxed_in": "r²SCAN+rVV10", "starting_structure": "a calculated one from the Alexandria database"}, "ground_state": {"method": "r²SCAN+rVV10", "program": "dft", "energy_above_hull_meV_per_atom": 51, "magnetic_order": "ferromagnetic", "kind_of_order_is_decided_in_this_method": false}, "notes_on_the_results": {"notes": ["Electrons, whose edge lies at the zone-boundary point k = (0.5, 0.5, −0.5): 5.18 mₑ along b, 7.31 at 3° from a and 56 at 3° from the normal to the ab plane, with a harmonic mean of 8.62. Their density-of-states mass, that of one band with both spins which would hold as many carriers as all their valleys do, is 8.02 mₑ. At the edge's own wavevector, the next band of its spin lies 0.07 eV higher. Among the states within 0.1 eV of the edge, that vertical distance falls to zero. The other spin's edge lies about 0.62 eV higher.", "HSE06 puts the valence top at zone-boundary point k = (0.5, 0.5, −0.5), so the holes' masses may differ from these.", "The gap of these bands, 1.46 eV, is well under HSE06's, 2.82, so their edges may be other states than the real ones, or have other shapes.", "The remaining notes are on the crystal's structure and ground state.", "The magnetic order is undecided, since the lowest states are too close to rank with confidence. The spins lie 7.4 Å or more apart and hardly couple, so they would be paramagnetic at all but the lowest temperatures.", "The gap depends on the order: in r²SCAN+rVV10 and on the same k-points, another state, with opposed spins and no net moment, has a gap that is 0.09 eV wider."], "on_the_method": {"known_error": "We have no test on magnets or on bands as narrow as its electrons' and holes', whose masses depend strongly on the functional, and whose real carriers often hop as small polarons."}}, "run_times": {"this_property": ["r²SCAN+rVV10 single point with band energies, 5 runs (11 atoms, 120 k-points, spin-polarised): from 95 s (bands at 320 k-points) to 3.5 min (bands at 287 k-points) on 16 vCPUs, summing to 13 min.", "BoltzTraP2, band interpolation and Boltzmann transport (11 atoms, 7 bands, 398 irreducible k-points): 7 s on 4 vCPUs (AMD EPYC).", "Together these used 3.5 vCPU-hours."]}}